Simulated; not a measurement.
{"formula": "LiB13C2", "space_group": "Imma", "property": "electronic permittivity and Born charges", "method": {"name": "HSE06 perturbation theory, with the ions held, on the structure from r²SCAN", "program": "dft", "known_error": "In our tests of HSE06 on 19 crystals without moments, the electronic permittivity was typically 2% from the measured one, and at worst 35% too low."}, "notes": ["Those differ slightly, which adds to the error of any difference between the runs, and can by itself fail a check.", "The indices and the reflectance, at normal incidence, hold well below the gap and above the vibrations, and the polarisability is by Clausius and Mossotti's relation. A single permittivity is a mean over directions, and the single index and the reflectance follow from the mean electronic permittivity. The principal indices are listed lowest first, and the birefringence is their spread.", "Tensors have x along a and y in the plane of a and b, and a Born tensor is that of the atom at its site's listed position, with a row for each direction of the field. An element's sites are numbered in the structure's order.", "The structure's stability wasn't tested in HSE06.", "The remaining notes are on the crystal's structure and ground state.", "The gap in r²SCAN is typically 20 to 30% too narrow, by our tests."], "caution": "Some of these results are doubtful; see the notes after them.", "structure": {"cell": {"a": 5.664, "b": 10.81, "c": 8.028}, "sites": [["Li", "4e", 0, 0.25, 0.1962], ["B", "4e", 0, 0.25, 0.8641], ["B", "8h", 0, 0.0738, 0.6772], ["B", "8h", 0, 0.1667, 0.4878], ["B", "16j", 0.1604, 0.0689, 0.3408], ["B", "16j", 0.2469, 0.0717, 0.9485], ["C", "8h", 0, 0.1193, 0.8704]], "relaxed_in": "r²SCAN", "starting_structure": "a calculated one from the Materials Project"}, "values": {"electronic_permittivity": 6.39, "refractive_index": 2.53, "principal_refractive_indices": [2.481, 2.524, 2.576], "birefringence": 0.095, "reflectance_below_the_gap": 0.187, "electronic_polarisability_Å3_per_formula_unit": 18.8, "electronic_permittivity_tensor": [[6.16, 0, 0], [0, 6.64, 0], [0, 0, 6.37]], "born_charges_e": [{"site": "Li", "mean": 1.47, "tensor": [[1.17, 0, 0], [0, 1.77, 0], [0, 0, 1.48]]}, {"site": "B1", "mean": 1.96, "tensor": [[0.87, 0, 0], [0, 4.43, 0], [0, 0, 0.56]]}, {"site": "B2", "mean": 0.2, "tensor": [[-0.23, 0, 0], [0, -0.07, 0.62], [0, 0.31, 0.9]]}, {"site": "B3", "mean": -0.09, "tensor": [[-0.26, 0, 0], [0, 0.32, 0.09], [0, 0.17, -0.35]]}, {"site": "B4", "mean": -0.25, "tensor": [[-0.14, 0, -0.31], [-0.03, -0.52, -0.1], [-0.23, -0.01, -0.08]]}, {"site": "B5", "mean": 0.3, "tensor": [[0.79, -0.32, 0.46], [-0.52, 0.02, -0.14], [0.58, -0.14, 0.08]]}, {"site": "C", "mean": -1.91, "tensor": [[-1.82, 0, 0], [0, -2.35, -0.29], [0, -0.01, -1.56]]}]}, "ground_state": {"method": "r²SCAN", "program": "dft", "energy_above_hull_meV_per_atom": 0, "magnetic_order": "none"}, "notes_on_the_results": {"notes": ["The field's k-mesh was a little too coarse. So HSE06's response is corrected by two thirds of the change that r²SCAN shows from that mesh to a converged one, since HSE06's electronic permittivity changed by about that share in our tests. Uncorrected, the mean electronic permittivity is 6.25."]}, "run_times": {"this_property": ["HSE06 single point (32 atoms, 16 k-points): 14 s on 16 vCPUs (AMD EPYC).", "HSE06 DFPT permittivity and Born charges with their ground state (32 atoms, 16 k-points): 8.0 min on 16 vCPUs (AMD EPYC).", "r²SCAN DFPT permittivity and Born charges with their ground state (32 atoms, 16 k-points): 30 s on 16 vCPUs (AMD EPYC).", "r²SCAN DFPT permittivity and Born charges with their ground state (32 atoms, 45 k-points, further k-points of its own for the field's response): 11 s on 16 vCPUs (AMD EPYC).", "Together these used 2.4 vCPU-hours."]}}